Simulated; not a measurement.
{"material": "amorphous SiO₂/largely crystalline HfO₂ with an oxide layer of 75% Ta and 25% Gd", "family": "dipole layers between amorphous silica and largely crystalline hafnia", "design": {"dopant": "Gd", "codopant": "Ta", "share": 75}, "added_cations_1e14_per_cm2": {"Gd": 1.81, "Ta": 5.44}, "method": "Learned potentials made this structure. NEP89 quenched the two films, and PET-MAD relaxed them, and then, with every mass set to 25 u, melted the middle of the stack at 5000 K, held it at 3200 K for 4.5 ps, cooled it to 1400 K in 9 ps and then to 100 K, and relaxed it. r²SCAN in VASP at 420 eV (PAW, Γ point, dipole correction) then relaxed it for up to 12 steps, towards 0.12 eV/Å. Atoms tagged 0 stayed where the potentials put them, and those tagged 2 moved as one body. A threshold shift is the vacuum step of a blank, which is the same stack with a layer of HfO₂, less this stack's. The learned potential is poor for open 4f shells, so it melted Y in place of Gd, and only the DFT relaxation tells the two apart. There Gd is trivalent, with its 4f electrons held in the core, so their levels are left out of the gap. Our DFT code has no PAW file of Eu, Gd or Yb with 4f in the core, so VASP calculated these cells. The undoped ones are our DFT code's.", "check_against_measurements": "This method missed its check: for six elements, differences between mean shifts were 0.32 V off, where 0.25 was allowed and predicting no change gives 0.44. That supports a large change's direction, and not its size. The other quantities are unchecked. Measured with Gd alone, in other stacks: about −0.35 V from a cap of unknown dose, though +0.11 V without the gate's silicon overlayer (Caraveo-Frescas et al., Applied Physics Letters, 2012).", "limits": "There is no silicon channel, gate metal or fixed charge, and the layer was put at the interface by hand. The potentials have no explicit long-range electrostatics. PET-MAD's energies favour large dipoles more than r²SCAN's do, so it probably exaggerates differences between layers. The slab's free faces can set its gap. The melt's height is fixed by an assumed volume for each oxide, which the added thickness mostly repeats.", "note": "This is one small glass. Its step scatters from glass to glass by 0.6 to 1.2 V, depending on the layer, so only the mean of many is a prediction. A state's shares are of its weight inside VASP's PAW spheres, and another division would give other shares.", "zero_of_the_shifts": "The blank only adds HfO₂ to HfO₂, which should shift nothing, yet its vacuum step lies 0.26 ± 0.05 V from that of the stack with no layer, for an unknown cause. So the zero of these shifts is unsure by about that much, and those from the blank were mostly more negative than the measured ones. This layer's mean shift is negative from the blank and positive from the stack with no layer, so the calculation doesn't show which way it moves a threshold.", "threshold_shift_of_all_cells_V": {"mean": -0.2, "standard_error": 0.069, "cells": 125, "mean_from_the_stack_with_no_layer": 0.067}, "r2SCAN": {"vacuum_step_hafnia_less_silica_eV": 0.532, "slab_gap_eV": 3.003, "highest_filled_state_shares": {"Si": 0.0, "O": 0.94, "Hf": 0.06, "Ta": 0.0, "Gd": 0.0}, "lowest_empty_state_shares": {"Si": 0.01, "O": 0.14, "Hf": 0.06, "Ta": 0.77, "Gd": 0.02}, "threshold_shift_V": -2.06, "largest_force_left_eV_per_angstrom": 0.184, "dopants": {"Gd": {"effective_coordination_number": 4.39, "oxygen_bond_angstrom": 2.214, "share_of_its_oxygens_on_Si": 0.38, "share_of_its_oxygens_on_Hf": 0.25}, "Ta": {"effective_coordination_number": 5.17, "oxygen_bond_angstrom": 1.959, "share_of_its_oxygens_on_Si": 0.21, "share_of_its_oxygens_on_Hf": 0.68}}, "Si_O_Si_bridges": 44, "oxygens_on_one_Si": 8, "O_O_bonds": 0}, "structure_from_the_learned_potentials": {"cell_angstrom": [10.5, 10.5, 30.0], "elements": "Si O O O O O O O O O Si O Si O O Si Si Si O O O O Si O O O O O Si O O Si O O O Si Si O O O O O O O O Si O Si O O Si Si Si O Si Si Si Si O O Si O O Si O O O Si O O Si O O O Hf Hf Hf O O Hf Hf O O O O Hf O O O Hf O O Hf O O O Hf O O Hf Hf Hf O Hf O O O O Hf O Hf O O O Hf Hf O O O O Hf O Hf O Hf O O O O Hf O O O O O O O Hf O O O O Hf Hf O O O O O O Ta Ta Ta Gd O Ta O O O O Ta Ta O O O O Gd O O O", "tags": "10111111100010110000100100100100111111000100100010111111100011001100011121121111111122221112121212122121122122222111212221212212122211211121122211111111111111111111111111", "positions_angstrom": [[5.782, 4.962, 12.296], [1.604, 3.578, 8.769], [9.003, 1.711, 9.595], [9.862, 3.802, 10.62], [7.381, 5.242, 12.029], [8.246, 9.697, 9.991], [7.591, 10.208, 12.479], [4.977, 5.452, 11.008], [5.738, 9.314, 10.582], [5.848, 6.997, 9.132], [1.526, 3.075, 7.236], [8.261, 9.441, 5.505], [8.981, 2.464, 10.994], [1.726, 1.472, 7.171], [9.759, 6.615, 11.913], [0.196, 7.136, 13.125], [8.939, 3.014, 6.151], [4.393, 4.19, 7.178], [9.164, 0.213, 7.628], [5.529, 4.785, 6.12], [5.076, 1.196, 10.884], [5.599, 0.946, 6.334], [9.341, 0.075, 6.01], [5.876, 1.28, 13.573], [7.541, 5.536, 7.689], [2.897, 3.779, 6.572], [5.984, 10.489, 15.905], [0.413, 10.182, 5.748], [8.28, 0.438, 8.948], [1.713, 7.191, 12.456], [4.138, 5.215, 8.411], [7.196, 8.347, 6.137], [1.414, 5.408, 10.565], [7.394, 7.792, 11.771], [0.817, 0.366, 10.141], [1.03, 1.263, 11.48], [1.659, 9.581, 9.605], [10.251, 6.196, 14.357], [1.435, 9.415, 7.988], [3.192, 10.084, 6.1], [8.231, 4.339, 5.448], [9.969, 1.627, 12.036], [5.116, 2.912, 7.874], [6.744, 0.899, 8.663], [8.402, 6.526, 9.813], [7.1, 5.345, 6.13], [7.702, 2.66, 7.175], [7.386, 6.855, 8.633], [3.118, 9.913, 10.336], [7.171, 6.848, 5.449], [0.981, 3.895, 10.242], [4.569, 6.168, 9.642], [5.958, 1.964, 12.074], [7.492, 2.381, 11.594], [4.66, 10.34, 9.971], [8.247, 6.479, 11.417], [7.233, 9.278, 11.196], [1.708, 10.411, 6.732], [7.702, 8.119, 7.666], [9.097, 1.572, 5.359], [5.315, 4.858, 15.14], [5.286, 5.629, 13.707], [4.488, 10.1, 8.329], [6.295, 1.896, 7.472], [1.068, 8.183, 10.184], [1.573, 0.417, 12.708], [5.653, 8.899, 6.155], [4.717, 10.113, 6.72], [10.487, 3.394, 6.662], [1.667, 2.725, 11.171], [1.88, 6.929, 10.823], [3.338, 7.102, 10.134], [4.749, 5.938, 24.64], [1.192, 5.869, 21.063], [5.177, 5.987, 18.848], [6.188, 9.441, 23.114], [10.41, 2.599, 18.406], [3.632, 5.858, 20.168], [1.305, 7.533, 18.788], [5.198, 1.892, 15.586], [2.272, 7.598, 20.575], [9.325, 1.023, 17.912], [6.44, 2.79, 20.567], [6.431, 5.932, 20.908], [2.308, 5.94, 24.589], [0.938, 2.44, 23.109], [10.0, 9.44, 24.64], [5.073, 0.691, 22.823], [2.519, 5.656, 16.688], [5.198, 2.106, 19.112], [6.369, 9.284, 20.936], [10.322, 7.69, 22.826], [5.195, 9.243, 19.28], [5.074, 7.689, 22.827], [1.397, 9.494, 20.952], [10.324, 4.191, 22.824], [7.879, 0.031, 17.197], [2.308, 2.441, 24.582], [5.7, 5.605, 16.512], [8.854, 4.189, 24.217], [6.191, 2.44, 23.119], [7.794, 4.291, 20.485], [10.0, 5.94, 24.64], [7.616, 7.726, 20.569], [3.927, 8.543, 20.527], [5.073, 4.189, 22.826], [2.349, 0.688, 22.627], [0.971, 0.134, 15.489], [0.939, 5.941, 23.114], [2.308, 9.444, 24.587], [3.601, 4.188, 24.215], [7.558, 2.443, 24.596], [7.601, 4.186, 22.633], [4.067, 0.442, 19.522], [2.421, 4.219, 20.543], [9.805, 7.535, 18.555], [7.601, 0.696, 22.633], [1.176, 2.452, 20.973], [7.6, 7.69, 22.632], [4.748, 9.439, 24.638], [3.602, 0.688, 24.212], [9.088, 8.82, 19.764], [6.188, 5.939, 23.116], [3.858, 1.939, 17.261], [3.602, 7.688, 24.216], [7.558, 9.444, 24.587], [6.451, 7.633, 18.877], [2.351, 4.192, 22.628], [8.642, 8.635, 17.074], [8.853, 7.69, 24.216], [10.002, 2.439, 24.637], [10.322, 0.69, 22.822], [6.398, 0.299, 18.559], [9.327, 3.302, 19.851], [4.749, 2.438, 24.641], [3.669, 2.622, 20.442], [4.054, 7.48, 17.969], [2.306, 0.816, 20.483], [7.558, 5.941, 24.589], [1.455, 2.677, 16.516], [8.872, 6.2, 19.713], [2.351, 7.69, 22.632], [0.938, 9.44, 23.112], [8.854, 0.69, 24.217], [2.663, 9.544, 17.376], [6.438, 2.501, 17.198], [2.681, 7.981, 15.191], [10.276, 8.579, 13.755], [6.578, 3.759, 15.052], [3.497, 0.783, 15.14], [7.454, 4.208, 16.855], [2.816, 3.889, 17.151], [2.215, 0.747, 16.735], [10.019, 0.22, 13.933], [0.304, 7.55, 16.584], [2.371, 7.62, 16.962], [4.328, 4.092, 18.362], [5.077, 9.137, 13.55], [9.146, 3.563, 17.052], [1.58, 4.016, 18.671], [6.652, 9.794, 14.216], [9.18, 7.388, 15.51], [1.46, 1.119, 18.588], [4.077, 3.794, 15.399], [8.295, 0.343, 15.157], [6.932, 4.709, 18.606], [2.975, 9.59, 13.856], [5.332, 3.416, 12.366], [8.372, 5.974, 16.34], [7.652, 8.211, 14.614]]}, "structure_after_r2SCAN": {"cell_angstrom": [10.5, 10.5, 30.0], "elements": "Si O O O O O O O O O Si O Si O O Si Si Si O O O O Si O O O O O Si O O Si O O O Si Si O O O O O O O O Si O Si O O Si Si Si O Si Si Si Si O O Si O O Si O O O Si O O Si O O O Hf Hf Hf O O Hf Hf O O O O Hf O O O Hf O O Hf O O O Hf O O Hf Hf Hf O Hf O O O O Hf O Hf O O O Hf Hf O O O O Hf O Hf O Hf O O O O Hf O O O O O O O Hf O O O O Hf Hf O O O O O O Ta Ta Ta Gd O Ta O O O O Ta Ta O O O O Gd O O O", "tags": "10111111100010110000100100100100111111000100100010111111100011001100011121121111111122221112121212122121122122222111212221212212122211211121122211111111111111111111111111", "positions_angstrom": [[5.79, 4.901, 12.281], [1.604, 3.578, 8.769], [9.01, 1.71, 9.584], [9.871, 3.778, 10.626], [7.387, 5.187, 11.985], [8.25, 9.688, 9.976], [7.603, 10.141, 12.477], [4.969, 5.452, 11.022], [5.751, 9.274, 10.559], [5.848, 6.997, 9.132], [1.526, 3.075, 7.236], [8.261, 9.441, 5.505], [8.992, 2.433, 11.004], [1.726, 1.472, 7.171], [9.772, 6.556, 11.89], [0.209, 7.071, 13.113], [8.939, 3.014, 6.151], [4.393, 4.19, 7.178], [9.164, 0.213, 7.628], [5.529, 4.785, 6.12], [5.078, 1.145, 10.885], [5.599, 0.946, 6.334], [9.341, 0.075, 6.01], [5.872, 1.205, 13.567], [7.541, 5.536, 7.689], [2.897, 3.779, 6.572], [6.018, 10.328, 15.911], [0.413, 10.182, 5.748], [8.28, 0.438, 8.948], [1.725, 7.158, 12.432], [4.138, 5.215, 8.411], [7.196, 8.347, 6.137], [1.421, 5.389, 10.55], [7.401, 7.742, 11.726], [0.829, 0.364, 10.124], [1.051, 1.243, 11.48], [1.654, 9.565, 9.609], [10.286, 6.097, 14.321], [1.435, 9.415, 7.988], [3.192, 10.084, 6.1], [8.231, 4.339, 5.448], [9.99, 1.593, 12.025], [5.116, 2.912, 7.874], [6.744, 0.899, 8.663], [8.42, 6.503, 9.789], [7.1, 5.345, 6.13], [7.702, 2.66, 7.175], [7.386, 6.855, 8.633], [3.119, 9.866, 10.324], [7.171, 6.848, 5.449], [0.988, 3.876, 10.253], [4.574, 6.162, 9.65], [5.967, 1.899, 12.084], [7.502, 2.311, 11.59], [4.66, 10.301, 9.98], [8.261, 6.429, 11.397], [7.244, 9.238, 11.184], [1.708, 10.411, 6.732], [7.702, 8.119, 7.666], [9.097, 1.572, 5.359], [5.395, 4.682, 15.13], [5.33, 5.505, 13.722], [4.488, 10.1, 8.329], [6.295, 1.896, 7.472], [1.058, 8.164, 10.171], [1.617, 0.377, 12.675], [5.653, 8.899, 6.155], [4.717, 10.113, 6.72], [10.487, 3.394, 6.662], [1.685, 2.705, 11.165], [1.877, 6.909, 10.804], [3.327, 7.091, 10.098], [4.892, 5.736, 24.631], [1.279, 5.677, 21.055], [5.215, 5.832, 18.855], [6.33, 9.24, 23.104], [10.471, 2.408, 18.354], [3.694, 5.562, 20.158], [1.382, 7.301, 18.782], [5.238, 1.73, 15.59], [2.368, 7.376, 20.564], [9.443, 0.821, 17.799], [6.503, 2.614, 20.532], [6.573, 5.737, 20.931], [2.45, 5.738, 24.58], [1.08, 2.239, 23.099], [10.142, 9.238, 24.631], [5.216, 0.489, 22.813], [2.352, 5.394, 16.566], [5.247, 1.951, 19.094], [6.533, 9.105, 20.986], [10.465, 7.489, 22.816], [5.436, 9.152, 19.394], [5.217, 7.487, 22.818], [1.593, 9.279, 20.931], [10.466, 3.989, 22.815], [7.939, -0.118, 17.158], [2.45, 2.239, 24.572], [5.809, 5.417, 16.495], [8.996, 3.987, 24.208], [6.333, 2.238, 23.109], [7.863, 4.081, 20.469], [10.142, 5.738, 24.631], [7.739, 7.479, 20.571], [4.117, 8.072, 20.265], [5.216, 3.987, 22.817], [2.492, 0.486, 22.617], [1.109, -0.097, 15.435], [1.081, 5.739, 23.105], [2.45, 9.242, 24.578], [3.744, 3.986, 24.205], [7.701, 2.241, 24.587], [7.744, 3.984, 22.624], [4.186, 0.234, 19.595], [2.446, 4.01, 20.55], [9.895, 7.353, 18.542], [7.744, 0.494, 22.624], [1.262, 2.249, 20.986], [7.743, 7.488, 22.623], [4.891, 9.237, 24.628], [3.744, 0.486, 24.203], [9.192, 8.603, 19.784], [6.33, 5.737, 23.107], [3.925, 1.717, 17.275], [3.745, 7.487, 24.206], [7.701, 9.242, 24.578], [6.518, 7.476, 18.885], [2.494, 3.99, 22.619], [8.693, 8.489, 17.068], [8.995, 7.488, 24.207], [10.144, 2.237, 24.628], [10.465, 0.488, 22.813], [6.52, 0.19, 18.553], [9.379, 3.092, 19.793], [4.891, 2.236, 24.631], [3.716, 2.444, 20.361], [4.053, 7.022, 17.748], [2.393, 0.642, 20.474], [7.701, 5.739, 24.58], [1.507, 2.436, 16.494], [8.952, 6.002, 19.67], [2.493, 7.488, 22.622], [1.081, 9.238, 23.103], [8.996, 0.488, 24.208], [2.737, 9.298, 17.354], [6.479, 2.326, 17.175], [2.67, 7.761, 15.122], [10.281, 8.513, 13.712], [6.661, 3.591, 15.018], [3.571, 0.614, 15.147], [7.504, 4.028, 16.858], [2.836, 3.711, 17.124], [2.305, 0.525, 16.762], [10.072, 0.171, 13.973], [0.315, 7.375, 16.581], [2.389, 7.37, 16.903], [4.382, 3.937, 18.274], [5.101, 9.022, 13.511], [9.218, 3.379, 17.012], [1.624, 3.79, 18.668], [6.669, 9.652, 14.21], [9.183, 7.232, 15.513], [1.543, 0.921, 18.591], [4.153, 3.615, 15.391], [8.3, 0.228, 15.147], [6.974, 4.532, 18.612], [2.958, 9.446, 13.843], [5.338, 3.359, 12.298], [8.421, 5.798, 16.331], [7.656, 8.068, 14.598]]}, "run_times": ["melt and quench of 2 cells with the learned potential PET-MAD, 64 runs (170 atoms): 2,797 to 6,468 s each on 4 vCPUs (AMD EPYC, Intel Xeon).", "r²SCAN relaxation in VASP, 127 runs (170 atoms): 1,144 to 11,300 s each on 16 vCPUs (AMD EPYC, Intel Xeon).", "HSE06 single point in VASP, 4 runs (170 atoms): 1,618 to 2,633 s each on 16 vCPUs (AMD EPYC)."]}